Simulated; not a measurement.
{"formula": "MgCdS2", "space_group": "I-42d", "property": "electronic permittivity and Born charges", "method": {"name": "HSE06 perturbation theory, with the ions held, on the structure from r²SCAN", "program": "dft", "known_error": "In our tests of HSE06 on 19 crystals without moments, the electronic permittivity was typically 2% from the measured one, and at worst 35% too low."}, "notes": ["The indices and the reflectance, at normal incidence, hold well below the gap and above the vibrations, and the polarisability is by Clausius and Mossotti's relation. A single permittivity is a mean over directions, and the single index and the reflectance follow from the mean electronic permittivity. The principal indices are listed lowest first, and the birefringence is their spread.", "Tensors have x along a and y in the plane of a and b, and a Born tensor is that of the atom at its site's listed position, with a row for each direction of the field.", "The structure's stability wasn't tested in HSE06.", "The remaining notes are on the crystal's structure and ground state.", "The gap in r²SCAN is typically 20 to 30% too narrow, by our tests."], "values": {"electronic_permittivity": 4.38, "refractive_index": 2.09, "principal_refractive_indices": [2.092, 2.093, 2.093], "birefringence": 0.001, "reflectance_below_the_gap": 0.125, "electronic_polarisability_Å3_per_formula_unit": 12.1, "electronic_permittivity_tensor": [[4.38, 0, 0], [0, 4.38, 0], [0, 0, 4.38]], "born_charges_e": [{"site": "Mg", "mean": 1.93, "tensor": [[1.96, 0.16, 0], [-0.16, 1.96, 0], [0, 0, 1.88]]}, {"site": "Cd", "mean": 2.12, "tensor": [[2.09, -0.15, 0], [0.15, 2.09, 0], [0, 0, 2.17]]}, {"site": "S", "mean": -2.02, "tensor": [[-2.03, 0, 0], [0, -2.02, 0.06], [0, 0.06, -2.02]]}]}, "structure": {"cell": {"a": 5.763, "c": 11.54}, "sites": [["Mg", "4a", 0, 0, 0], ["Cd", "4b", 0, 0, 0.5], ["S", "8d", 0.2351, 0.25, 0.125]], "relaxed_in": "r²SCAN", "starting_structure": "a calculated one from the Alexandria database"}, "ground_state": {"method": "r²SCAN", "program": "dft", "energy_above_hull_meV_per_atom": 16, "magnetic_order": "none"}, "run_times": {"this_property": ["HSE06 single point (8 atoms, 3×3×3 k-mesh): 8 s on 16 vCPUs (AMD EPYC).", "HSE06 DFPT permittivity and Born charges with their ground state (8 atoms, 3×3×3 k-mesh, further k-points of its own for the field's response): 2.2 min on 16 vCPUs (Intel Xeon).", "Together these used 37 vCPU-minutes."]}}